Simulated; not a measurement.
{"formula": "Sr2MgTcO6", "space_group": "Fm-3m", "property": "relaxed structure and formation energy", "method": {"name": "r²SCAN", "program": "dft", "known_error": "On oxides and halides in our tests, it missed measured formation enthalpies by 0.07 eV per atom and volumes by 1% on average. Its competing phases and elements may have used any of our builds. Put on one zero, their energies agreed within 0.13 meV per atom in nine of ten, but about one magnetic run in fifty ended in another state."}, "notes": ["A learned potential took the relaxation's first steps, and DFT finished it. No distortion of lower symmetry was looked for, except any that an order of spins or orbitals brings, so the crystal may be unstable against one.", "The hull is built from a list of measured and predicted phases of these elements, in the same method. Most of those were relaxed by a learned potential and then loosely by DFT, which in a few left the potential's cell as it was.", "In our tests the cohesive energies of 22 transition metals missed by 0.4 eV per atom on average, and a compound carries its elements' errors in proportion.", "The density takes Tc's mass number as 98.", "The states at the Fermi level are averaged over about 0.1 eV.", "The formation energy is relative to fcc Sr (ferromagnetic in r²SCAN, unlike the real metal; the moments lower that metal by about 8 meV per Sr atom), hcp Mg, hcp Tc and O₂ molecules.", "Technetium has no stable isotope, so this crystal is radioactive.", "Without a U, r²SCAN can turn an insulating oxide or halide with moments into a metal.", "r²SCAN can give a metal moments that are too large, or that the real one lacks, and can choose the wrong order."], "caution": "Some of these results are doubtful; see the notes after them.", "structure": {"cell": {"a": 7.863}, "sites": [["Sr", "8c", 0.25, 0.25, 0.25], ["Mg", "4a", 0, 0, 0], ["Tc", "4b", 0.5, 0.5, 0.5], ["O", "24e", 0.258, 0, 0]], "relaxed_in": "r²SCAN", "before_relaxation": {"source": "a calculated one from the Open Quantum Materials Database", "space_group": "Fm-3m", "cell": {"a": 7.87}, "sites": [["Sr", "8c", 0.25, 0.25, 0.25], ["Mg", "4a", 0, 0, 0], ["Tc", "4b", 0.5, 0.5, 0.5], ["O", "24e", 0.2559, 0, 0]]}}, "values": {"formation_energy_eV_per_atom": -2.613, "energy_above_hull_meV_per_atom": 0, "cohesive_energy_eV_per_atom": 5.47, "band_gap_eV": 0.0, "states_at_fermi_level_per_eV_per_atom": 0.35, "unenhanced_sommerfeld_coefficient_mJ_per_K2_per_mol_of_atoms": 0.82, "density_g_per_cm3": 5.38, "volume_Å3_per_atom": 12.15, "magnetic_order": "ferromagnetic", "kind_of_order_is_decided_in_this_method": true, "net_moment_μB_per_formula_unit": 1.0, "dimensions_of_bonding": 3, "is_polar": false, "nearest_neighbours_Å": {"Tc–O": 1.9, "Mg–O": 2.03, "Sr–O": 2.78}, "neighbours": {"Sr": "12 O at 2.78 Å [SrO₁₂ cuboctahedron]", "Mg": "6 O at 2.03 Å [MgO₆ octahedron]", "Tc": "6 O at 1.90 Å [TcO₆ octahedron]", "O": "1 Tc at 1.90 Å, 1 Mg at 2.03 Å and 4 Sr at 2.78 Å"}, "shortest_distances_of_other_pairs_Å": {"Sr–Mg": 3.4, "Sr–Tc": 3.4, "Sr–Sr": 3.93, "Mg–Tc": 3.93}, "lowest_mixture_of_other_formulas": [{"formula": "Sr11Tc4O24", "space_group": "I4_1/a", "share_of_atoms": 0.487, "formation_energy_eV_per_atom": -2.546, "structure_is_by_analogy": true}, {"formula": "Sr3MgTc2O9", "space_group": "P-3m1", "share_of_atoms": 0.188, "formation_energy_eV_per_atom": -2.558, "structure_is_from": "Alexandria"}, {"formula": "MgO", "space_group": "Fm-3m", "share_of_atoms": 0.175, "formation_energy_eV_per_atom": -2.973, "structure_is_from": "the Materials Project"}, {"formula": "SrTcO4", "space_group": "I4_1/a", "share_of_atoms": 0.15, "formation_energy_eV_per_atom": -2.267, "structure_is_from": "OQMD"}], "energy_above_that_mixture_meV_per_atom": -32}, "notes_on_the_results": {"notes": ["Through its 12 O, Sr shares faces with 6 Sr, 4 Mg and 4 Tc, and corners with 12 Sr. Through its 6 O, Mg shares faces with 8 Sr, and corners with 6 Tc. Through its 6 O, Tc shares faces with 8 Sr, and corners with 6 Mg.", "Another structure of this formula, one from Alexandria in space group C2/m, lies 2 meV per atom below the crystal, which counts as a tie, and has nearly the same volume.", "The Tc ions lie on a symmetry axis and, by a rough count from the net moment, may have their d level partly filled. Uniform strains that split it led to no clearly lower state, but no run started from a Jahn–Teller distortion that alternates from ion to ion. So r²SCAN could have missed a gap that needs such a distortion, or an order of the orbitals or charges."]}, "run_times": {"relaxation_and_ground_state": ["The learned potential PET-MAD, first guess at the structure, which DFT may not use (10 atoms): 10 s on 4 vCPUs (Intel Xeon).", "r²SCAN single point, 12 runs: from 7 s (10 atoms, 6×6×6 k-mesh, light settings) to 21 s (20 atoms, 108 k-points, spin-polarised, light settings) on 4 vCPUs (Intel Xeon), summing to 2.6 min.", "r²SCAN single point, 3 runs (spin-polarised): from 20 s (20 atoms, 392 k-points) to 66 s (40 atoms, 256 k-points) on 16 vCPUs, summing to 1.8 min.", "r²SCAN relaxation, 3 runs (spin-polarised): from 17 s (20 atoms, 196 k-points, 4 steps) to 35 s (40 atoms, 100 k-points, 6 steps) on 16 vCPUs (Intel Xeon), summing to 71 s.", "r²SCAN single point with band energies (10 atoms, 1,024 k-points, bands at 72 k-points, spin-polarised): 7 s on 16 vCPUs (Intel Xeon).", "r²SCAN single point with band energies (10 atoms, 1,024 k-points, bands at 5 k-points, spin-polarised): 21 s on 4 vCPUs (Intel Xeon).", "Together these used 62 vCPU-minutes."]}}